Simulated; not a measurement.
{"formula": "Sr10Al4Si6O", "space_group": "Immm", "property": "surface energy and work function", "of": {"face": "(1 0 0)", "termination": "Sr10Al4Si6O, with Sr10Al4Si6O at 2.41 Å beneath it as cut"}, "method": {"name": "r²SCAN on a slab", "program": "dft", "known_error": "In our r²SCAN tests, work functions were 0.2 eV too low on average and up to 0.7 (37 faces of 16 crystals), and five elements' mean surface energies within 21% of measurement; compounds' are untested."}, "notes": ["The surface stress is rough: in our test on one face of a metal, it went from 0.8 to 1.9 N/m with the mesh and the thickness.", "The cut breaks 14.6 Sr–Si (3.36 to 3.61 Å), 9.7 Sr–Al (3.31 to 3.45 Å), 3.2 Sr–Sr (3.47 to 3.96 Å) and 0.8 Sr–O (2.41 Å) bonds per nm², for the two new faces together.", "The slab is bare and stoichiometric. A learned potential (PET-OMat) chose its cut and starting positions, from which r²SCAN relaxed it. A reconstruction may have been missed, and no other thickness was tried."], "values": {"surface_energy_J_per_m2": 0.89, "work_function_eV": 3.2, "tensile_surface_stress_averaged_over_directions_N_per_m": 0.4, "outer_atoms_move_out_from_slab_middle_A": {"Sr": {"least": -0.33, "greatest": 0.22}, "Si": -0.29, "O": 0.02, "Al": 0.19}}, "structure": {"cell": {"a": 4.828, "b": 13.347, "c": 18.452}, "sites": [["Sr", "2a", 0, 0, 0], ["Sr", "2c", 0.5, 0.5, 0], ["Sr", "4g", 0, 0.3137, 0], ["Sr", "4j", 0.5, 0, 0.3451], ["Sr", "8l", 0, 0.1622, 0.1936], ["Al", "8l", 0, 0.3427, 0.4293], ["Si", "4j", 0.5, 0, 0.1456], ["Si", "8l", 0, 0.179, 0.3687], ["O", "2d", 0.5, 0, 0.5]], "relaxed_in": "r²SCAN", "starting_structure": "a calculated one from the Materials Project", "slab": {"atoms": 105, "thickness_A": 12.1, "surface_cell": {"a": 13.35, "b": 18.45, "gamma": 90.0}}}, "ground_state": {"method": "r²SCAN", "program": "dft", "energy_above_hull_meV_per_atom": 11, "magnetic_order": "none"}, "run_times": {"this_property": ["The learned potential PET-OMat, first guess at the structure, which DFT may not use (21 atoms): 8 s on 4 vCPUs (Intel Xeon).", "The learned potential PET-OMat, screening and relaxations of candidate slabs, 3 runs (at most 112 atoms): from 41 s (1 face) to 3.2 min (15 faces) on 16 vCPUs, summing to 5.0 min.", "r²SCAN relaxation in a fixed cell, 4 runs (cell with vacuum): from 43 s (21 atoms, 32 k-points, 5 steps) to 2.0 min (105 atoms, 6 k-points, 6 steps) on 16 vCPUs (AMD EPYC), summing to 4.6 min.", "r²SCAN single point, 8 runs: from 49 s (21 atoms, 60 k-points, cell with vacuum) to 2.9 min (42 atoms, 216 k-points) on 16 vCPUs (AMD EPYC), summing to 12 min.", "Together these used 5.8 vCPU-hours.", "These runs were for 4 cuts of its faces together."]}}